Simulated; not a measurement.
{"material": "amorphous BeSiO₃ on SiGe", "family": "amorphous insulators on silicon, germanium and other cubic channels", "design": {"channel": "SiGe", "host": "Be", "guest": "Si", "share": 0.5, "nitrogen": 0}, "what": "one cell of amorphous BeSiO₃", "formula": "Be26O78Si26", "method": "Quenched from the melt with the learned potential PET-MAD, which also gave the vibrations, and relaxed with its cell in r²SCAN (our DFT code). The gap with vibrations is from one snapshot, so its difference from the gap at rest is noisy. A gap is at Γ. It passes over one filled level for every 20 anions, and up to as many empty ones that are spread over fewer than ten atoms. The optical permittivity is from r²SCAN in VASP.", "check_against_measurements": {"summary": "This method failed its check, against internal photoemission from one group on 12 channels and photoemission from seven groups on silicon. Between channels, a change in the insulator's conduction edge over the channel's valence edge was 0.68 eV off (root mean square), where 0.5 was allowed and predicting no change gives 0.70. A change of insulator was 0.69 eV off for electrons, against 0.64, and 0.87 for holes, against 0.92. Without silica, both were about twice as far off as predicting no change. Against internal photoemission, the conduction edges of insulators other than silica lay 0.5 eV too low on silicon, on average, and 0.5 eV too high on germanium. Barriers for holes were 0.7 eV too high on average, and Al₂O₃'s and HfO₂'s on silicon 0.9 to 2.3 eV too high. Nine of the alloy channels weren't compared, SiGe among them. The channel's gap, which the barrier for electrons subtracts, is unchecked, as are the density, the permittivity and the bonds.", "properties": {}}, "caveats": ["By our own rule, a cell is partly crystallised if its cations' strongest Bragg peak is over half a perfect crystal's. Glassy ones have 0.15 to 0.4 of it, and some lie between.", "The hybrid's gaps of these glasses can miss those of real films by about 2 eV either way. Silica's is 9.9 eV against a measured 8.9 (Afanas'ev and Stesmans, 2000)."], "quench_ps": 14.1, "partly_crystallised": false, "density_g_cm3": 2.253, "optical_permittivity_zz": 2.294, "gap_ev": {"r2scan": 5.549, "hse06": 6.673, "dielectric_dependent_pbe0": 9.319, "dielectric_dependent_pbe0_with_vibrations": 9.01}, "cations": {"Be": {"anions_around": 3.269, "median_bond_angstrom": 1.581}, "Si": {"anions_around": 4.038, "median_bond_angstrom": 1.627}}, "largest_force_left_ev_angstrom": 0.059, "structure_from_learned_potential": {"lattice_angstrom": [[11.803, 0.0, 0.0], [0.0, 11.803, 0.0], [0.0, 0.0, 11.803]], "sites_fractional": [["O", 0.7136, 0.8117, 0.2599], ["O", 0.2334, 0.4948, 0.1056], ["Be", 0.5037, 0.9611, 0.7731], ["O", 0.5585, 0.353, 0.8526], ["O", 0.1164, 0.6146, 0.6932], ["Si", 0.1389, 0.8669, 0.435], ["O", 0.7211, 0.1976, 0.1883], ["O", 0.2196, 0.882, 0.3295], ["O", 0.5803, 0.5958, 0.577], ["Be", 0.0591, 0.1234, 0.7667], ["O", 0.4775, 0.7965, 0.5966], ["Be", 0.297, 0.8962, 0.2301], ["O", 0.5585, 0.0246, 0.6394], ["Be", 0.1251, 0.9811, 0.1142], ["O", 0.7391, 0.0699, 0.7605], ["Be", 0.2003, 0.6825, 0.5882], ["O", 0.0802, 0.2456, 0.36], ["Si", 0.2059, 0.05, 0.6134], ["Be", 0.1698, 0.6189, 0.4124], ["O", 0.3421, 0.0674, 0.603], ["Be", 0.6736, 0.1447, 0.3052], ["Be", 0.981, 0.4588, 0.8478], ["Be", 0.7038, 0.3249, 0.1281], ["Be", 0.3485, 0.2237, 0.2821], ["O", 0.9299, 0.7517, 0.2231], ["O", 0.4749, 0.986, 0.4341], ["Be", 0.6898, 0.8349, 0.7888], ["O", 0.2747, 0.4697, 0.7083], ["O", 0.877, 0.159, 0.0226], ["Si", 0.125, 0.5541, 0.1646], ["Be", 0.42, 0.0873, 0.9075], ["O", 0.7849, 0.5357, 0.5211], ["O", 0.2497, 0.576, 0.512], ["O", 0.8469, 0.7287, 0.4281], ["O", 0.6162, 0.8734, 0.0744], ["O", 0.4593, 0.6877, 0.7778], ["O", 0.6049, 0.374, 0.0687], ["O", 0.3894, 0.3632, 0.9995], ["Si", 0.4178, 0.6442, 0.9011], ["Be", 0.8362, 0.4053, 0.6603], ["Si", 0.1685, 0.1731, 0.9716], ["Si", 0.8938, 0.4783, 0.0685], ["O", 0.4239, 0.1235, 0.2597], ["Si", 0.8768, 0.5973, 0.4426], ["O", 0.6248, 0.2406, 0.669], ["Si", 0.4624, 0.0635, 0.5429], ["Si", 0.2765, 0.455, 0.5712], ["O", 0.9356, 0.4774, 0.7155], ["O", 0.8677, 0.5456, 0.3139], ["O", 0.099, 0.6747, 0.0975], ["O", 0.4267, 0.8968, 0.235], ["O", 0.9107, 0.7026, 0.6734], ["O", 0.943, 0.0072, 0.8632], ["O", 0.8455, 0.3033, 0.5781], ["Be", 0.9768, 0.1102, 0.9546], ["Si", 0.867, 0.0147, 0.7414], ["O", 0.4964, 0.5453, 0.9516], ["O", 0.3938, 0.3964, 0.5383], ["O", 0.2999, 0.2346, 0.4094], ["O", 0.4405, 0.7566, 0.983], ["O", 0.138, 0.7351, 0.4755], ["O", 0.1888, 0.2859, 0.0413], ["Si", 0.0042, 0.7729, 0.1036], ["O", 0.5879, 0.883, 0.8551], ["Si", 0.596, 0.7341, 0.579], ["Be", 0.9027, 0.9759, 0.4826], ["Si", 0.2879, 0.3688, 0.0922], ["O", 0.7937, 0.9895, 0.1434], ["Si", 0.6649, 0.4902, 0.568], ["Si", 0.7478, 0.8196, 0.3945], ["O", 0.8183, 0.3913, 0.1524], ["Be", 0.9817, 0.8643, 0.2783], ["O", 0.2697, 0.7513, 0.6671], ["O", 0.9415, 0.1304, 0.698], ["O", 0.0702, 0.1944, 0.8762], ["O", 0.6147, 0.0172, 0.2635], ["O", 0.294, 0.1111, 0.9501], ["O", 0.6925, 0.1948, 0.4229], ["O", 0.8158, 0.8666, 0.8047], ["O", 0.5186, 0.0974, 0.8231], ["Si", 0.52, 0.8676, 0.9781], ["O", 0.1471, 0.1596, 0.5519], ["Be", 0.9089, 0.1908, 0.5868], ["Be", 0.8707, 0.4167, 0.2718], ["Be", 0.8403, 0.8092, 0.6757], ["Si", 0.9842, 0.5939, 0.6527], ["O", 0.7926, 0.9432, 0.4189], ["O", 0.2496, 0.953, 0.1201], ["O", 0.0437, 0.8954, 0.1648], ["O", 0.9913, 0.5699, 0.5132], ["O", 0.1049, 0.4811, 0.8653], ["Be", 0.3969, 0.2834, 0.4858], ["Si", 0.6831, 0.9198, 0.1828], ["O", 0.171, 0.9396, 0.5443], ["Be", 0.3225, 0.006, 0.0341], ["O", 0.0081, 0.9077, 0.3992], ["O", 0.2837, 0.6124, 0.8807], ["Be", 0.7724, 0.3022, 0.4584], ["O", 0.4899, 0.195, 0.5081], ["O", 0.7054, 0.4411, 0.6921], ["O", 0.8712, 0.3182, 0.3606], ["Be", 0.6243, 0.3512, 0.7483], ["Si", 0.8325, 0.1232, 0.1425], ["O", 0.8451, 0.6031, 0.0937], ["Be", 0.9071, 0.8827, 0.8994], ["O", 0.9502, 0.8043, 0.9859], ["O", 0.1711, 0.3746, 0.5269], ["Si", 0.1981, 0.5454, 0.7943], ["O", 0.8969, 0.4389, 0.941], ["O", 0.6358, 0.7738, 0.4555], ["Si", 0.6174, 0.1191, 0.7279], ["O", 0.1605, 0.0521, 0.7387], ["Si", 0.4746, 0.0047, 0.2974], ["O", 0.9268, 0.1317, 0.2446], ["Si", 0.5173, 0.4079, 0.97], ["O", 0.3265, 0.3234, 0.212], ["Be", 0.8623, 0.6399, 0.2134], ["O", 0.6914, 0.7778, 0.6706], ["O", 0.6441, 0.3799, 0.4887], ["Si", 0.3913, 0.7857, 0.7042], ["Be", 0.6103, 0.2506, 0.5179], ["O", 0.4435, 0.9834, 0.9913], ["O", 0.1423, 0.5784, 0.2963], ["O", 0.9247, 0.1228, 0.4713], ["Si", 0.1733, 0.2561, 0.4599], ["O", 0.8826, 0.9361, 0.6242], ["O", 0.0132, 0.4711, 0.1448], ["O", 0.0895, 0.0784, 0.0379], ["O", 0.3909, 0.9062, 0.7689], ["Si", 0.9503, 0.2015, 0.3591]]}, "structure_after_r2scan": {"lattice_angstrom": [[11.917, 0.16, -0.088], [0.16, 11.705, -0.132], [-0.088, -0.132, 11.691]], "sites_fractional": [["O", 0.7138, 0.8069, 0.258], ["O", 0.2443, 0.4983, 0.1039], ["Be", 0.5035, 0.9651, 0.7722], ["O", 0.5673, 0.3549, 0.8562], ["O", 0.1161, 0.6201, 0.6959], ["Si", 0.138, 0.8674, 0.4254], ["O", 0.7208, 0.1964, 0.1898], ["O", 0.2134, 0.8648, 0.315], ["O", 0.5813, 0.5997, 0.5722], ["Be", 0.0561, 0.1137, 0.7679], ["O", 0.4749, 0.7995, 0.5973], ["Be", 0.2966, 0.8844, 0.2218], ["O", 0.5573, 0.0261, 0.6429], ["Be", 0.1268, 0.9777, 0.1104], ["O", 0.7374, 0.0745, 0.7664], ["Be", 0.1976, 0.6901, 0.5897], ["O", 0.0744, 0.2456, 0.367], ["Si", 0.2078, 0.0538, 0.6122], ["Be", 0.1724, 0.6234, 0.4113], ["O", 0.3429, 0.0727, 0.6075], ["Be", 0.6715, 0.1422, 0.3053], ["Be", 0.9871, 0.4554, 0.8474], ["Be", 0.7118, 0.324, 0.1284], ["Be", 0.3408, 0.2194, 0.2839], ["O", 0.9321, 0.7516, 0.2181], ["O", 0.4723, 0.9834, 0.4345], ["Be", 0.6905, 0.8365, 0.789], ["O", 0.2765, 0.4741, 0.7112], ["O", 0.8751, 0.1525, 0.0247], ["Si", 0.1316, 0.554, 0.1608], ["Be", 0.4204, 0.0912, 0.9126], ["O", 0.785, 0.5332, 0.5189], ["O", 0.2519, 0.5827, 0.514], ["O", 0.8449, 0.7285, 0.431], ["O", 0.6198, 0.87, 0.0715], ["O", 0.4529, 0.686, 0.7757], ["O", 0.6129, 0.3817, 0.0744], ["O", 0.4004, 0.3567, 0.0053], ["Si", 0.4148, 0.6469, 0.9011], ["Be", 0.8376, 0.4079, 0.6645], ["Si", 0.1687, 0.1738, 0.9719], ["Si", 0.903, 0.4701, 0.0665], ["O", 0.4128, 0.1155, 0.2583], ["Si", 0.8761, 0.5956, 0.4441], ["O", 0.6228, 0.2429, 0.6698], ["Si", 0.4606, 0.0644, 0.5444], ["Si", 0.2772, 0.4606, 0.5723], ["O", 0.9395, 0.4783, 0.7163], ["O", 0.8702, 0.5438, 0.3126], ["O", 0.1038, 0.6749, 0.0947], ["O", 0.4251, 0.8878, 0.2345], ["O", 0.9084, 0.703, 0.6761], ["O", 0.9463, 0.0038, 0.8646], ["O", 0.8435, 0.3027, 0.583], ["Be", 0.9786, 0.1092, 0.9581], ["Si", 0.8638, 0.0146, 0.7442], ["O", 0.4909, 0.5455, 0.9541], ["O", 0.3921, 0.3976, 0.5378], ["O", 0.2936, 0.2327, 0.4119], ["O", 0.4415, 0.761, 0.9822], ["O", 0.133, 0.7395, 0.4763], ["O", 0.1951, 0.2917, 0.0339], ["Si", 0.0052, 0.7713, 0.0987], ["O", 0.5878, 0.8841, 0.8535], ["Si", 0.5945, 0.7388, 0.5762], ["Be", 0.9, 0.9756, 0.4816], ["Si", 0.2948, 0.3685, 0.0917], ["O", 0.7928, 0.9854, 0.1479], ["Si", 0.6666, 0.4924, 0.5677], ["Si", 0.746, 0.8202, 0.3944], ["O", 0.83, 0.3833, 0.1508], ["Be", 0.9786, 0.8687, 0.271], ["O", 0.2662, 0.7637, 0.6659], ["O", 0.9376, 0.1282, 0.7025], ["O", 0.0686, 0.1908, 0.8766], ["O", 0.6093, 0.0154, 0.2618], ["O", 0.2917, 0.1072, 0.9484], ["O", 0.6906, 0.191, 0.4252], ["O", 0.8138, 0.8713, 0.8044], ["O", 0.5174, 0.1029, 0.8279], ["Si", 0.5216, 0.869, 0.9763], ["O", 0.148, 0.1717, 0.5646], ["Be", 0.9072, 0.1893, 0.5915], ["Be", 0.8641, 0.4128, 0.2762], ["Be", 0.8374, 0.8109, 0.6733], ["Si", 0.9856, 0.5947, 0.6551], ["O", 0.7905, 0.9448, 0.4159], ["O", 0.2494, 0.9412, 0.1098], ["O", 0.0395, 0.8984, 0.1566], ["O", 0.9907, 0.568, 0.5149], ["O", 0.1078, 0.485, 0.867], ["Be", 0.3926, 0.2823, 0.486], ["Si", 0.6833, 0.9172, 0.183], ["O", 0.1815, 0.9533, 0.5228], ["Be", 0.3213, 0.9993, 0.0283], ["O", 0.0066, 0.9103, 0.3939], ["O", 0.2809, 0.6214, 0.8839], ["Be", 0.7675, 0.2992, 0.4629], ["O", 0.4881, 0.1946, 0.5071], ["O", 0.7069, 0.4465, 0.6947], ["O", 0.8641, 0.3159, 0.365], ["Be", 0.6291, 0.3556, 0.7494], ["Si", 0.8321, 0.1186, 0.145], ["O", 0.8483, 0.595, 0.0913], ["Be", 0.9084, 0.8804, 0.8975], ["O", 0.9483, 0.795, 0.9791], ["O", 0.1702, 0.3848, 0.5264], ["Si", 0.1975, 0.5504, 0.7977], ["O", 0.9045, 0.4266, 0.9374], ["O", 0.6338, 0.7803, 0.4539], ["Si", 0.615, 0.1235, 0.7333], ["O", 0.1564, 0.0404, 0.7342], ["Si", 0.4707, 0.9987, 0.2962], ["O", 0.9269, 0.1273, 0.2474], ["Si", 0.5224, 0.4092, 0.9746], ["O", 0.3244, 0.3213, 0.2144], ["Be", 0.8671, 0.638, 0.2105], ["O", 0.6907, 0.7799, 0.669], ["O", 0.643, 0.379, 0.4907], ["Si", 0.3887, 0.7901, 0.7043], ["Be", 0.6076, 0.2494, 0.5185], ["O", 0.4464, 0.987, 0.9953], ["O", 0.1451, 0.5783, 0.295], ["O", 0.9243, 0.1209, 0.4747], ["Si", 0.1699, 0.2608, 0.4654], ["O", 0.8781, 0.9357, 0.6232], ["O", 0.0257, 0.469, 0.1352], ["O", 0.0931, 0.0843, 0.044], ["O", 0.3921, 0.9114, 0.7724], ["Si", 0.9476, 0.1995, 0.3636]]}, "run_times": ["r²SCAN and HSE06 on the channel's crystal in our DFT code (8 atoms): 40 s on 16 vCPUs (AMD EPYC).", "melt, quench and vibrations of the glass with PET-MAD, 6 runs (130 atoms): 3,384 to 3,526 s each on 4 vCPUs (AMD EPYC).", "r²SCAN relaxation of the glass in our DFT code, 6 runs (130 atoms): 120 to 765 s each on 16 vCPUs (AMD EPYC, Intel Xeon).", "levels of the glass in our DFT code, once with HSE06 and twice with dielectric-dependent PBE0, 6 runs (130 atoms): 273 to 659 s each on 16 vCPUs (AMD EPYC, Intel Xeon).", "melt and quench of the insulator on the channel with PET-MAD, 10 runs (254 atoms): 1,217 to 1,879 s each on 16 vCPUs (AMD EPYC).", "r²SCAN relaxation of the stack in our DFT code, 10 runs (254 atoms): 165 to 442 s each on 16 vCPUs (AMD EPYC, Intel Xeon)."]}